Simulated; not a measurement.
{"property": "capture of carriers at a defect's level", "host": "germanium", "formula": "Ge", "space_group": "Fd-3m", "defect": "Se on a site of Ge", "symbol": "Se_Ge", "level": "(+1/0)", "series": ["Capture at the levels of Se_Ge in germanium", "Capture at the (+1/0) level of Se_Ge in germanium, alone and with a neighbouring defect", "Capture at the (+1/0) level of defects on a site of Ge in germanium", "Capture at the (+1/0) level of Se on a group-IV site, in several hosts"], "method": "Every value is calculated by DFT, and not measured, in our plane-wave PAW DFT code. Each is under its method's name: the screened hybrid HSE06; DD-r²SCAN, which is r²SCAN with a share of 1/ε∞ = 0.065 of unscreened exact exchange; the middle-range hybrid HISS; or plain r²SCAN, whose gap is too narrow. The cell has 216 sites, on the measured lattice (at 298 K, doi:10.1107/S0021889875010965), with a shifted 2×2×2 k-mesh and smooth cutoffs centred on 360 eV (HSE06 and HISS) and 450 eV (DD-r²SCAN and r²SCAN). The defect's runs and the band edges take large frozen cores for Ge. Each charge's start came from a search of many sites, shapes and spins in r²SCAN and HSE06. HSE06 relaxed those starts. To find two states that a downhill path joins, one charge's structure is then given the other charge and relaxed. Each method relaxed both states at those spins, and followed each along the line through the minima, with closed shells kept unpolarised. Lower electronic states were searched for at both minima's structures, and not at the other points. The points take a looser SCF tolerance than the default, which moved a test's energy by under 0.2 meV. Where the carrier leaves its orbital on the defect, the difference of the two curves is extended as a straight line. Levels have Kumagai and Oba's correction (Phys. Rev. B 89, 195205), and count from that method's own band edges. Cross-sections follow Alkauskas, Yan and Van de Walle (Phys. Rev. B 90, 075202), on each method's anharmonic curves. All take HSE06's electron–phonon coupling with the bands within 26 meV of the edge, uncorrected for the cell's charge, and a point charge's Sommerfeld factor at HSE06's harmonic mean mass. That analysis is by our own code. There is no spin–orbit coupling, dispersion term, vibrational entropy or narrowing of the gap by vibrations.", "lab_check": {"result": "This kind missed most of the marks that were set before it was compared with measurements. Only its levels passed. The figures are HSE06's, mostly for Si, Ge and GaN, and no gate oxide or silicon nitride was checked.", "levels": "Passed in HSE06 and DD-r²SCAN, and missed in the other two. 55 of 57 were found, and missed by 0.13 eV on average (10% of the gap), and by up to 0.67. DD-r²SCAN's missed by 0.13, HISS's by 0.18 and r²SCAN's by 0.28. Differences within a host missed by 0.14 eV, which is 90% of their mean size, though those over 0.2 eV had the right sign in 93% of pairs. The only three in oxides (Ga₂O₃ and ZnO) were all about 0.4 eV too shallow (34 to 71% of their depth). HSE06's gaps of GaN and AlN are 8% too narrow, and the other hybrids' 5 to 16% too wide. Oxides' gaps may be further off.", "relaxation_energies": "Missed. 20 were too large by 0.17 eV on average (53% of the measured mean), as an offset and not a factor, and the other hybrids' were larger still. In GaN about 0.07 eV of that comes from how the measured ones are defined. Changes within a host were good to 28%, and those over 0.1 eV had the right sign in 96% of pairs. Ten phonon energies were 37% too low, largely as they leave out the ions beyond the cell.", "light": "Missed. All 16 energies were too low, by 0.45 eV on average (17%; DD-r²SCAN's missed by 12% and HISS's by 11%) and by up to 1.3 in ZnO, though changes over 0.2 eV within a host all had the right sign. Ten widths in GaN were within 11% on average, but their order was unreliable.", "cross_sections": "Missed badly. 30 of 44 got a value. The 16 that release under three times their relaxation energy were off by a median factor of 10, and by up to 10⁵. The other 14 were off by a median factor of about 6,000, and by up to 10¹⁰ or more, nearly all too low, as were all 7 at attractive centres.", "barriers": "Missed. The cross-sections' own had a value for only 11, which missed by 0.02 eV on average, or as much as their size. Of the 16 classical barriers on the curves, 8 were under 0.1 eV, and the rest were 0.12 to 2.3 eV. So a high barrier or a small cross-section here doesn't show that the real capture is slow."}, "known_error": "A random sample, of 69 levels of 25 defects, was repeated in HSE06 in a cell about twice as large, at one k-point. In gaps over 2 eV the levels moved by 0.3% of the gap on average, the relaxation energies by 1.5% of their mean and the barriers by 5% of theirs. In narrower gaps those were 1.3%, 7% and 27%, the last mostly in a few cases. Cross-sections typically moved under twofold, but at worst by over 10⁵ (in Ge). By the later, fuller set of those repeats, about one in nine distances between the minima, and one in seven Huang–Rhys factors, moved by 10% or more. Searching 26 crossings in all coordinates changed their barriers by about 20% of their mean, and lowered 5 by over 0.1 eV. In a small cell, VASP's HSE06 repeated 172 sums of the two relaxation energies to 0.3% of their mean in the wider gaps, and to 0.5% in the narrower. In one more it ended in another electronic state, and was 55% higher. A barrier that rests on an extended curve is rough. Searching 47 defects again, with three times the random moves, found a state that was over 0.1 eV lower at 5 of their 154 stable charges (3%), all in oxides.", "definitions": "Q is the mass-weighted distance along the straight line from the higher charge's minimum (x = 0) to the lower's (x = 1). A charge's relaxation energy is its energy at the other's structure above its own minimum. Its phonon energy is from the cell's curvature along Q about that minimum, and its Huang–Rhys factor counts the phonons in its relaxation. A barrier on the curves is the least classical energy at which the two states meet, with the carrier at its band's edge. Tunnelling or a crossing off the line can make a real activation energy far lower, and a repulsive centre's field adds to it. Marcus's is (released − λ)²/4λ, for the mean relaxation energy λ, where the two are within twofold. A capture is inverted if it releases more than the final charge's relaxation energy. Light's energies are vertical ones, between the level and that band's edge. They're given where they lie in the gap and both charges keep the carrier on the defect, and don't show that it glows. A width is at half height, for a Gaussian. It takes one vibration along the line for all those in the cell, and so is narrower than they would give wherever soft and stiff ones both take part. A cross-section is for direct capture by many phonons alone, into one final structure, and is the coefficient over √(3kT/m), with the density-of-states mass. It leaves out capture through excited or hydrogen-like states, other vibrations, Auger capture and light, so a real one can be far larger. The carrier is taken to be in its band, though many oxides trap holes by themselves. A host's atom between the sites, with an empty site beside it, has sometimes just swung aside by about 1 Å, with its bonds whole. A small v is a vacancy.", "notes_with_values_in_HSE06_unless_they_name_another_method": ["Some of these results are doubtful; see the notes after them."], "band_gap_eV": {"HSE06": 0.79, "DD-r²SCAN": 0.7, "HISS": 1.06, "r²SCAN": 0.45}, "level_above_valence_band_eV": {"HSE06": 0.58, "DD-r²SCAN": 0.49, "HISS": 0.82, "r²SCAN": 0.29}, "distance_between_the_minima_u½Å": {"HSE06": 0.48, "DD-r²SCAN": 0.42, "HISS": 0.51, "r²SCAN": 0.34}, "longest_move_of_an_atom_Å": {"HSE06": 0.01, "DD-r²SCAN": 0.01, "HISS": 0.01, "r²SCAN": 0.01}, "states": [{"charge": 1, "net_spin_μB": 1, "structure_in_HSE06": "One Se lies on a 4-fold site of Ge, with 4 Ge at 2.60 Å.", "relaxation_energy_eV": {"HSE06": 0.01, "DD-r²SCAN": 0.01, "HISS": 0.02, "r²SCAN": 0.01}, "phonon_energy_meV": {"HSE06": 21, "DD-r²SCAN": 21, "HISS": 22, "r²SCAN": 21}, "Huang_Rhys_factor": {"HSE06": 0.57, "DD-r²SCAN": 0.45, "HISS": 0.68, "r²SCAN": 0.29}}, {"charge": 0, "net_spin_μB": 0, "structure_in_HSE06": "One Se lies on a 4-fold site of Ge, with 4 Ge at 2.60 to 2.61 Å.", "relaxation_energy_eV": {"HSE06": 0.01, "DD-r²SCAN": 0.01, "HISS": 0.01, "r²SCAN": 0.01}, "phonon_energy_meV": {"HSE06": 20, "DD-r²SCAN": 21, "HISS": 21, "r²SCAN": 20}, "Huang_Rhys_factor": {"HSE06": 0.54, "DD-r²SCAN": 0.43, "HISS": 0.66, "r²SCAN": 0.28}}], "electron_capture": {"reaction": "Se_Ge(+1) + e⁻ → Se_Ge(0)", "centre": "attractive", "energy_released_eV": {"HSE06": 0.21, "DD-r²SCAN": 0.21, "HISS": 0.24, "r²SCAN": 0.16}, "barrier_rests_on_an_extended_curve_in": "HSE06 and HISS", "barrier_on_the_curves_eV": {"HSE06": "0.9 to 2.3, by where the extension begins", "DD-r²SCAN": "not found, as too few points count", "HISS": "0.9 to 1.9, by where the extension begins", "r²SCAN": "not found, as too few points count"}, "Marcus's_barrier_eV": {"HSE06": 0.86, "DD-r²SCAN": 1.14, "HISS": 0.88, "r²SCAN": 0.95}, "emitted_light_eV": {"HSE06": 0.2, "DD-r²SCAN": 0.21, "HISS": 0.23, "r²SCAN": 0.15}, "its_width_at_0_K_eV": {"HSE06": 0.03, "DD-r²SCAN": 0.03, "HISS": 0.04, "r²SCAN": 0.02}, "absorbed_light_that_frees_the_carrier_eV": {"HSE06": 0.22, "DD-r²SCAN": 0.22, "HISS": 0.26, "r²SCAN": 0.16}, "no_cross_section": "No usable electron–phonon coupling was obtained."}, "hole_capture": {"reaction": "Se_Ge(0) + h⁺ → Se_Ge(+1)", "centre": "neutral", "energy_released_eV": {"HSE06": 0.58, "DD-r²SCAN": 0.49, "HISS": 0.82, "r²SCAN": 0.29}, "barrier_on_the_curves_eV": {"HSE06": "over 2.5", "DD-r²SCAN": "over 2.5", "HISS": "over 2.5", "r²SCAN": 1.33}, "Marcus's_barrier_eV": {"HSE06": "over 2.5", "DD-r²SCAN": "over 2.5", "HISS": "over 2.5", "r²SCAN": "over 2.5"}, "emitted_light_eV": {"HSE06": 0.57, "DD-r²SCAN": 0.48, "HISS": 0.81, "r²SCAN": 0.28}, "its_width_at_0_K_eV": {"HSE06": 0.04, "DD-r²SCAN": 0.03, "HISS": 0.04, "r²SCAN": 0.03}, "absorbed_light_that_frees_the_carrier_eV": {"HSE06": 0.59, "DD-r²SCAN": 0.5, "HISS": 0.84, "r²SCAN": 0.3}, "doubts_on_the_cross_section": "In HSE06 the capture releases over three times its relaxation energy, where one vibration gives far too little, and other routes usually take over. The coupling along the line is very weak, as it is where symmetry forbids it, so other vibrations, or a band just past the edge, may carry the capture.", "direct_multiphonon_cross_section_at_300_K_cm²": {"HSE06": "under 1e-24", "DD-r²SCAN": "under 1e-24", "HISS": "under 1e-24", "r²SCAN": "under 1e-24"}, "in_HSE06": {"coupling_eV_per_u½Å": 0.0001, "coupling_taken_at": "Se_Ge(+1)", "Sommerfeld_factor_at_300_K": 1.0}}, "agreement_between_methods": {"the_level_lies": {"in the gap's upper half": "HSE06, DD-r²SCAN, HISS and r²SCAN"}, "the_electron's_capture_is": {"inverted": "HSE06, DD-r²SCAN, HISS and r²SCAN"}, "the_hole's_capture_is": {"inverted": "HSE06, DD-r²SCAN, HISS and r²SCAN"}, "range_of_λ_among_the_hybrids_as_percent_of_its_mean": 45}, "atoms_in_HSE06": {"orbital_that_takes_the_carrier": "By Löwdin's projections at x = 0.5 and one k-point, which can make like atoms differ, it has 10% on Ge4 (mostly p), 10% on Ge1 (mostly p), 10% on Ge2 (mostly p), 7% on Se1 (mostly s) and 7% on Ge3 (mostly p), and 20% on the half of the atoms that is furthest from the defect.", "bonds_and_near_distances_that_change_most_Å_from_+1_to_0": ["Ge3–Ge10 2.442 → 2.433", "Ge9–Ge1 2.442 → 2.433", "Ge5–Ge1 2.442 → 2.433", "Ge7–Ge1 2.442 → 2.433", "Ge3–Ge6 2.442 → 2.433", "Ge4–Ge8 2.442 → 2.433"], "columns": "atom | place at x = 0, in Å from the defect's middle | move to x = 1, in Å | moments at x = 0 and 1, in μB", "nearest_atoms": ["Se1 | 0.00 0.00 0.00 | 0.00 0.00 0.00 | 0.05 0.00", "Ge1 | -1.50 -1.50 1.50 | 0.00 0.00 0.00 | 0.10 0.00", "Ge2 | 1.50 1.50 1.50 | 0.00 0.00 0.00 | 0.10 0.00", "Ge3 | -1.50 1.50 -1.50 | 0.00 0.00 0.00 | 0.10 0.00", "Ge4 | 1.50 -1.50 -1.50 | 0.00 0.00 0.00 | 0.10 0.00", "Ge5 | -2.85 -2.85 -0.03 | 0.00 0.00 0.01 | 0.01 0.00", "Ge6 | -2.85 -0.03 -2.85 | 0.00 0.01 0.00 | 0.01 0.00", "Ge7 | -2.85 0.03 2.85 | 0.00 -0.01 0.00 | 0.01 0.00", "Ge8 | 2.85 0.03 -2.85 | 0.00 -0.01 0.00 | 0.01 0.00", "Ge9 | 0.03 -2.85 2.85 | -0.01 0.00 0.00 | 0.01 0.00", "Ge10 | 0.03 2.85 -2.85 | -0.01 0.00 0.00 | 0.01 0.00"]}, "curves_in_HSE06": {"columns": "x | Q in u½Å | the cell's energy in eV above its own minimum, of Se_Ge(+1) | of Se_Ge(0). Brackets mark a point that the curve leaves out, as one charge's electrons are changing their state there or before it, and a dash one that wasn't obtained.", "points": ["-15.66 | -7.44 | 2.604 | –", "-11.26 | -5.35 | 1.384 | (1.497)", "-7.19 | -3.42 | 0.587 | (0.686)", "-3.41 | -1.62 | 0.136 | 0.206", "0.00 | 0.00 | 0.000 | 0.011", "0.50 | 0.24 | 0.003 | 0.003", "1.00 | 0.48 | 0.012 | 0.000", "4.57 | 2.17 | 0.255 | 0.145", "8.21 | 3.90 | 0.839 | 0.610", "11.83 | 5.62 | 1.765 | 1.408", "15.57 | 7.40 | 3.104 | 2.607"]}, "host_crystal": {"primitive_cell_Å": ["0.0000 2.8289 -2.8289", "-2.8285 -2.8288 0.0000", "0.0000 2.8289 2.8289"], "supercell_matrix": [[3, 6, 3], [3, 0, 3], [3, 0, -3]], "nearest_image_Å": 17, "means_over_directions_in_HSE06": {"optical_permittivity": 15.36, "static_permittivity": 15.4}, "masses_of_one_band_and_valley_in_HSE06": {"electron": {"density_of_states": 0.21, "harmonic_mean": 0.12}, "hole": {"density_of_states": 0.39, "harmonic_mean": 0.077}}}, "notes_on_the_results": {"notes_with_values_in_HSE06_unless_they_name_another_method": ["In r²SCAN the carrier's orbital reaches across much of the cell, so its values may depend on the cell's size."]}, "run_times": ["HSE06 relaxation and search for lower electronic states in our DFT code, 3 runs (216 atoms): 38 to 42 s each on one H100.", "HSE06 in our DFT code: both charges' relaxations, the points of both curves, and the searches for lower electronic states (216 atoms): 347 s on one H100.", "HSE06 relaxation of the perfect supercell, and band edges in the primitive cell, in our DFT code (216 atoms): 15 s on one H100.", "HSE06 electron–phonon couplings with the band edges in our DFT code (216 atoms): 271 s on one H100.", "DD-r²SCAN in our DFT code: both charges' relaxations, the points of both curves, and the searches for lower electronic states (216 atoms): 631 s on one H100.", "DD-r²SCAN relaxation of the perfect supercell, and band edges in the primitive cell, in our DFT code (216 atoms): 23 s on one H200.", "HISS in our DFT code: both charges' relaxations, the points of both curves, and the searches for lower electronic states (216 atoms): 343 s on one H100.", "HISS relaxation of the perfect supercell, and band edges in the primitive cell, in our DFT code (216 atoms): 36 s on one H200.", "r²SCAN in our DFT code: both charges' relaxations, the points of both curves, and the searches for lower electronic states (216 atoms): 4,230 s on 32 vCPUs (Intel Xeon).", "r²SCAN relaxation of the perfect supercell, and band edges in the primitive cell, in our DFT code (216 atoms): 61 s on 32 vCPUs (AMD EPYC)."]}